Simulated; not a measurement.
{"series": "Guests between the atoms in MoO3 (Pnma)", "what_changes": "the guest", "about": "These values are gathered from the members' own records, and the series may have further members that aren't given here. A pair of members is compared in the methods that have both. The methods disagree on it if two put it in opposite orders, each by more than any stated margin, and it's otherwise too close to tell if one is within that margin. Signs are counted likewise. A percentage is null where the mean size is within the margin. Agreement between methods doesn't show that they're right.", "quantities": [{"quantity": "the donor level, at which it stops being positive, in eV below the conduction-band bottom", "methods_and_checks": ["Each member is one guest atom in a supercell at one k-point, corrected for the cell's size, and usually by a larger cell in r²SCAN, which in narrow gaps has four. With VASP its structures were searched for in PBEsol and relaxed in r²SCAN, with rVV10 where that is named. The hybrids HSE06 and DD-RSH-CAM, in our DFT code, start mainly from those and from each other's, and r²SCAN's levels are set against HSE06's band edges, so the three aren't independent. Spin–orbit coupling is left out. Where an element has several sites, members may be on different ones. A value that isn't settled is left out, and the members' own records have further doubts. On 104 measured levels r²SCAN was 14% of the gap off on average, which passed our mark. It missed on 3d metals on a site and in Ge. On 105 measured levels HSE06 was 13% of the gap off on average, which passed our mark. It missed on 3d metals on a site, on interstitials and in Ge. On 98 measured levels DD-RSH-CAM was 16% of the gap off on average, which passed our mark. It missed on 3d metals on a site, on interstitials, in Ge, on single acceptors, on interstitial hydrogen and on 3d metals. The tests of the method as it's run here weren't blind: the calculation, and our rules for which values count, were refined after results on those cases had been seen, though nothing was fitted to them. In earlier blind tests against measurement, all three passed our mark on hydrogen and missed it on single donors, and r²SCAN passed it on 3d metals and missed it on single acceptors. A level in the gap is never negative, so the tally of signs says nothing here."], "members": [{"member": "Al", "note": "It isn't settled in r²SCAN+rVV10 and DD-RSH-CAM.", "HSE06": 0.86}, {"member": "P", "note": "None is counted, though there may be one, in r²SCAN+rVV10. It isn't settled in DD-RSH-CAM.", "HSE06": 0.67}, {"member": "Ar", "note": "It is (+2/0) in each method. Its charges are probably the host's.", "r²SCAN+rVV10": 1.76, "HSE06": 1.82, "DD-RSH-CAM": 2.15}, {"member": "K", "note": "It isn't settled in r²SCAN+rVV10.", "HSE06": 0.3, "DD-RSH-CAM": 0.83}, {"member": "Cu", "note": "It is (+2/0) in DD-RSH-CAM. It is probably shallower than is given in r²SCAN+rVV10. A spread carrier makes it less sure in HSE06 and DD-RSH-CAM.", "r²SCAN+rVV10": 0.1, "HSE06": 0.32, "DD-RSH-CAM": 0.69}, {"member": "Zn", "note": "It isn't settled in r²SCAN+rVV10.", "HSE06": 0.13, "DD-RSH-CAM": 0.32}, {"member": "W", "note": "It is (+2/0) in DD-RSH-CAM. A spread carrier makes it less sure in HSE06 and DD-RSH-CAM.", "r²SCAN+rVV10": 0.37, "HSE06": 0.66, "DD-RSH-CAM": 1.01}], "agreement": {"margin": 0.05, "all methods": {"on_each_member's_sign": {"agree": 5, "disagree": 0}, "on_each_pair's_order": {"agree": 9, "disagree": 0, "too_close_to_tell": 1}}, "DD-RSH-CAM against HSE06": {"on_each_member's_sign": {"agree": 5, "disagree": 0}, "on_each_pair's_order": {"agree": 9, "disagree": 0, "too_close_to_tell": 1}, "mean_difference": 0.354, "mean_absolute_difference_as_percent_of_the_mean_size": 54.8, "mean_absolute_difference_in_changes_between_members_as_percent_of_their_mean_size": 19.3}, "r²SCAN+rVV10 against HSE06": {"on_each_member's_sign": {"agree": 3, "disagree": 0}, "on_each_pair's_order": {"agree": 3, "disagree": 0}, "mean_difference": -0.19, "mean_absolute_difference_as_percent_of_the_mean_size": 20.4, "mean_absolute_difference_in_changes_between_members_as_percent_of_their_mean_size": 15.3}}}, {"quantity": "the acceptor level, at which it turns negative, in eV above the valence-band top", "methods_and_checks": ["Each member is one guest atom in a supercell at one k-point, corrected for the cell's size, and usually by a larger cell in r²SCAN, which in narrow gaps has four. With VASP its structures were searched for in PBEsol and relaxed in r²SCAN, with rVV10 where that is named. The hybrids HSE06 and DD-RSH-CAM, in our DFT code, start mainly from those and from each other's, and r²SCAN's levels are set against HSE06's band edges, so the three aren't independent. Spin–orbit coupling is left out. Where an element has several sites, members may be on different ones. A value that isn't settled is left out, and the members' own records have further doubts. On 104 measured levels r²SCAN was 14% of the gap off on average, which passed our mark. It missed on 3d metals on a site and in Ge. On 105 measured levels HSE06 was 13% of the gap off on average, which passed our mark. It missed on 3d metals on a site, on interstitials and in Ge. On 98 measured levels DD-RSH-CAM was 16% of the gap off on average, which passed our mark. It missed on 3d metals on a site, on interstitials, in Ge, on single acceptors, on interstitial hydrogen and on 3d metals. The tests of the method as it's run here weren't blind: the calculation, and our rules for which values count, were refined after results on those cases had been seen, though nothing was fitted to them. In earlier blind tests against measurement, all three passed our mark on hydrogen and missed it on single donors, and r²SCAN passed it on 3d metals and missed it on single acceptors. A level in the gap is never negative, so the tally of signs says nothing here."], "members": [{"member": "Al", "note": "None was found in HSE06. It isn't settled in r²SCAN+rVV10 and DD-RSH-CAM."}, {"member": "P", "note": "None is counted, though there may be one, in r²SCAN+rVV10 and HSE06. It isn't settled in DD-RSH-CAM."}, {"member": "Ar", "note": "None is counted, though there may be one, in r²SCAN+rVV10. Its charges are probably the host's.", "HSE06": 3.17, "DD-RSH-CAM": 3.69}, {"member": "K", "note": "None is counted, though there may be one, in each method."}, {"member": "Cu", "note": "A spread carrier makes it less sure in DD-RSH-CAM. None is counted, though there may be one, in r²SCAN+rVV10 and HSE06.", "DD-RSH-CAM": 4.18}, {"member": "Zn", "note": "None was found in HSE06 and DD-RSH-CAM. It isn't settled in r²SCAN+rVV10."}, {"member": "W", "note": "None is counted, though there may be one, in each method."}]}, {"quantity": "formation energy from the elements at 0 K, with the Fermi level in mid-gap, in eV", "methods_and_checks": ["The guest comes from its element at 0 K, and any atom that it replaces returns to its own, so no compound limits their chemical potentials. The Fermi level is in the middle of HSE06's gap, and each method has its own lowest charge there. The elements have r²SCAN's structures and magnetic orders in each method, but for weak moments and moves worth under 0.05 eV, and any change that r²SCAN found in a larger supercell is added in each. Unless it's noted otherwise, the r²SCAN and rev-vdW-DF2 values are VASP's, shifted by our DFT code's difference from it on single points in r²SCAN. The HSE06 value comes from the same code and supercells as its levels, with no dispersion forces. The rev-vdW-DF2 value comes from single points in VASP on r²SCAN's structures and spins, at each charge within 0.5 eV of the lowest in r²SCAN. HSE06's and rev-vdW-DF2's formation energies haven't been checked against measurements."], "members": [{"member": "Al", "HSE06": -6.45}, {"member": "P", "note": "The charge in mid-gap is +3 in r²SCAN+rVV10, +5 in HSE06, +3 in rev-vdW-DF2.", "r²SCAN+rVV10": -4.93, "HSE06": -4.91, "rev-vdW-DF2": -4.51}, {"member": "Ar", "note": "Its charges are probably the host's.", "r²SCAN+rVV10": 3.45, "HSE06": 4.18, "rev-vdW-DF2": 3.4}, {"member": "K", "r²SCAN+rVV10": -1.31, "HSE06": -0.86, "rev-vdW-DF2": -1.06}, {"member": "Cu", "note": "The charge in mid-gap is +2 in r²SCAN+rVV10, +2 in HSE06, +1 in rev-vdW-DF2.", "r²SCAN+rVV10": -0.68, "HSE06": -0.68, "rev-vdW-DF2": -0.26}, {"member": "Zn", "HSE06": -2.24}, {"member": "W", "note": "The charge in mid-gap is +5 in r²SCAN+rVV10, +5 in HSE06, +4 in rev-vdW-DF2. HSE06's value rests on elemental W, and a hybrid is poorly suited to a metal with partly filled d bands. The shift of VASP's values is 0.61 eV downwards.", "r²SCAN+rVV10": -4.21, "HSE06": -3.66, "rev-vdW-DF2": -3.97}], "agreement": {"margin": 0.1, "all methods": {"on_each_member's_sign": {"agree": 5, "disagree": 0}, "on_each_pair's_order": {"agree": 10, "disagree": 0}}, "r²SCAN+rVV10 against HSE06": {"on_each_member's_sign": {"agree": 5, "disagree": 0}, "on_each_pair's_order": {"agree": 10, "disagree": 0}, "mean_difference": -0.35, "mean_absolute_difference_as_percent_of_the_mean_size": 12.2, "mean_absolute_difference_in_changes_between_members_as_percent_of_their_mean_size": 9.4}, "rev-vdW-DF2 against HSE06": {"on_each_member's_sign": {"agree": 5, "disagree": 0}, "on_each_pair's_order": {"agree": 10, "disagree": 0}, "mean_difference": -0.094, "mean_absolute_difference_as_percent_of_the_mean_size": 14.8, "mean_absolute_difference_in_changes_between_members_as_percent_of_their_mean_size": 14.7}}}, {"quantity": "its charge with the Fermi level in mid-gap", "methods_and_checks": ["Each member is one guest atom in a supercell at one k-point, corrected for the cell's size, and usually by a larger cell in r²SCAN, which in narrow gaps has four. With VASP its structures were searched for in PBEsol and relaxed in r²SCAN, with rVV10 where that is named. The hybrids HSE06 and DD-RSH-CAM, in our DFT code, start mainly from those and from each other's, and r²SCAN's levels are set against HSE06's band edges, so the three aren't independent. Spin–orbit coupling is left out. Where an element has several sites, members may be on different ones. A value that isn't settled is left out, and the members' own records have further doubts. On 104 measured levels r²SCAN was 14% of the gap off on average, which passed our mark. It missed on 3d metals on a site and in Ge. On 105 measured levels HSE06 was 13% of the gap off on average, which passed our mark. It missed on 3d metals on a site, on interstitials and in Ge. On 98 measured levels DD-RSH-CAM was 16% of the gap off on average, which passed our mark. It missed on 3d metals on a site, on interstitials, in Ge, on single acceptors, on interstitial hydrogen and on 3d metals. The tests of the method as it's run here weren't blind: the calculation, and our rules for which values count, were refined after results on those cases had been seen, though nothing was fitted to them. In earlier blind tests against measurement, all three passed our mark on hydrogen and missed it on single donors, and r²SCAN passed it on 3d metals and missed it on single acceptors. In the tallies, a charge of 0 or two equal charges count as too close to tell."], "members": [{"member": "Al", "HSE06": 3.0}, {"member": "P", "r²SCAN+rVV10": 3.0, "HSE06": 5.0}, {"member": "Ar", "note": "Its charges are probably the host's.", "r²SCAN+rVV10": 0.0, "HSE06": 0.0, "DD-RSH-CAM": 2.0}, {"member": "K", "r²SCAN+rVV10": 1.0, "HSE06": 1.0, "DD-RSH-CAM": 1.0}, {"member": "Cu", "r²SCAN+rVV10": 2.0, "HSE06": 2.0, "DD-RSH-CAM": 2.0}, {"member": "Zn", "HSE06": 2.0, "DD-RSH-CAM": 2.0}, {"member": "W", "r²SCAN+rVV10": 5.0, "HSE06": 5.0, "DD-RSH-CAM": 4.0}], "agreement": {"all methods": {"on_each_member's_sign": {"agree": 5, "disagree": 0, "too_close_to_tell": 1}, "on_each_pair's_order": {"agree": 9, "disagree": 1, "too_close_to_tell": 4}}, "r²SCAN+rVV10 against HSE06": {"on_each_member's_sign": {"agree": 4, "disagree": 0, "too_close_to_tell": 1}, "on_each_pair's_order": {"agree": 9, "disagree": 0, "too_close_to_tell": 1}, "mean_difference": -0.4, "mean_absolute_difference_as_percent_of_the_mean_size": 15.4, "mean_absolute_difference_in_changes_between_members_as_percent_of_their_mean_size": 28.6}, "DD-RSH-CAM against HSE06": {"on_each_member's_sign": {"agree": 4, "disagree": 0, "too_close_to_tell": 1}, "on_each_pair's_order": {"agree": 6, "disagree": 1, "too_close_to_tell": 3}, "mean_difference": 0.2, "mean_absolute_difference_as_percent_of_the_mean_size": 30.0, "mean_absolute_difference_in_changes_between_members_as_percent_of_their_mean_size": 54.5}}}, {"quantity": "the distance from the guest to its nearest atom at that charge, in Å", "methods_and_checks": ["It is VASP's, in the first supercell, after a search in PBEsol, and wasn't checked against measurement. Each functional relaxes from the last one's structure, and stops once it's predicted to gain under 8 meV more (16 in r²SCAN, after its first step), so distances may be a few hundredths of an Å off its own minimum, or still the last one's."], "members": [{"member": "P", "r²SCAN+rVV10": 1.57}, {"member": "Ar", "note": "Its charges are probably the host's.", "r²SCAN+rVV10": 2.56}, {"member": "K", "r²SCAN+rVV10": 2.24}, {"member": "Cu", "r²SCAN+rVV10": 1.89}, {"member": "W", "r²SCAN+rVV10": 1.82}]}]}